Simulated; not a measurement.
{"material": "amorphous SiO₂/largely crystalline HfO₂ with an oxide layer of 75% Gd and 25% Zr", "family": "dipole layers between amorphous silica and largely crystalline hafnia", "design": {"dopant": "Zr", "codopant": "Gd", "share": 75}, "added_cations_1e14_per_cm2": {"Gd": 5.44, "Zr": 1.81}, "method": "Learned potentials made this structure. NEP89 quenched the two films, and PET-MAD relaxed them, and then, with every mass set to 25 u, melted the middle of the stack at 5000 K, held it at 3200 K for 4.5 ps, cooled it to 1400 K in 9 ps and then to 100 K, and relaxed it. r²SCAN in VASP at 420 eV (PAW, Γ point, dipole correction) then relaxed it for up to 12 steps, towards 0.12 eV/Å. Atoms tagged 0 stayed where the potentials put them, and those tagged 2 moved as one body. A threshold shift is the vacuum step of a blank, which is the same stack with a layer of HfO₂, less this stack's. The learned potential is poor for open 4f shells, so it melted Y in place of Gd, and only the DFT relaxation tells the two apart. There Gd is trivalent, with its 4f electrons held in the core, so their levels are left out of the gap. Our DFT code has no PAW file of Eu, Gd or Yb with 4f in the core, so VASP calculated these cells. The undoped ones are our DFT code's.", "check_against_measurements": "This method missed its check: for six elements, differences between mean shifts were 0.32 V off, where 0.25 was allowed and predicting no change gives 0.44. That supports a large change's direction, and not its size. The other quantities are unchecked. Measured with Gd alone, in other stacks: about −0.35 V from a cap of unknown dose, though +0.11 V without the gate's silicon overlayer (Caraveo-Frescas et al., Applied Physics Letters, 2012). No measured shift was compared for Zr.", "limits": "There is no silicon channel, gate metal or fixed charge, and the layer was put at the interface by hand. The potentials have no explicit long-range electrostatics. PET-MAD's energies favour large dipoles more than r²SCAN's do, so it probably exaggerates differences between layers. The slab's free faces can set its gap. The melt's height is fixed by an assumed volume for each oxide, which the added thickness mostly repeats.", "note": "This is one small glass. Its step scatters from glass to glass by 0.6 to 1.2 V, depending on the layer, so only the mean of many is a prediction. A state's shares are of its weight inside VASP's PAW spheres, and another division would give other shares.", "zero_of_the_shifts": "The blank only adds HfO₂ to HfO₂, which should shift nothing, yet its vacuum step lies 0.26 ± 0.05 V from that of the stack with no layer, for an unknown cause. So the zero of these shifts is unsure by about that much, and those from the blank were mostly more negative than the measured ones. This layer's mean shift is negative from the blank and positive from the stack with no layer, so the calculation doesn't show which way it moves a threshold.", "threshold_shift_of_all_cells_V": {"mean": -0.244, "standard_error": 0.07, "cells": 128, "mean_from_the_stack_with_no_layer": 0.021}, "r2SCAN": {"vacuum_step_hafnia_less_silica_eV": -0.45, "slab_gap_eV": 4.097, "highest_filled_state_shares": {"O": 0.95, "Si": 0.0, "Hf": 0.05, "Gd": 0.0, "Zr": 0.0}, "lowest_empty_state_shares": {"O": 0.16, "Si": 0.0, "Hf": 0.45, "Gd": 0.06, "Zr": 0.33}, "threshold_shift_V": -1.172, "largest_force_left_eV_per_angstrom": 0.107, "dopants": {"Gd": {"effective_coordination_number": 4.92, "oxygen_bond_angstrom": 2.246, "share_of_its_oxygens_on_Si": 0.52, "share_of_its_oxygens_on_Hf": 0.43}, "Zr": {"effective_coordination_number": 5.65, "oxygen_bond_angstrom": 2.096, "share_of_its_oxygens_on_Si": 0.08, "share_of_its_oxygens_on_Hf": 0.83}}, "Si_O_Si_bridges": 43, "oxygens_on_one_Si": 10, "O_O_bonds": 0}, "structure_from_the_learned_potentials": {"cell_angstrom": [10.5, 10.5, 29.0], "elements": "O Si O Si O O O Si Si Si Si O O O O O O O Si O O O O O O O O Si Si O O O Si Si Si Si O O O O O Si O Si Si O O Si O O O Si Si Si O O Si O O O O O O O O O O Si Si O O Si O O O O Hf O Hf O Hf O O O O O O O Hf O O O O Hf O Hf Hf Hf Hf Hf O O O O O O O O Hf Hf O O O O O O O O Hf Hf O O Hf O Hf O O Hf O Hf O Hf O O Hf O Hf O Hf Hf O Hf O O Gd O O Gd Zr O O Gd O O O O Zr O O O Gd Gd O O Gd", "tags": "111000110111011110001100110111010010110011110001111000000001000001000001122112111111121221121221221122221211112111222112122222222112112122121122111111111111111111111", "positions_angstrom": [[8.017, 7.497, 11.78], [3.191, 1.841, 12.227], [6.728, 2.533, 9.96], [8.991, 2.382, 6.263], [5.299, 9.043, 7.162], [9.316, 6.219, 5.177], [4.293, 0.1, 14.704], [9.464, 1.519, 10.974], [4.609, 7.704, 7.745], [2.132, 7.612, 12.7], [5.48, 0.646, 13.757], [2.982, 1.756, 10.612], [9.418, 9.768, 7.524], [10.349, 2.764, 10.476], [7.131, 5.674, 9.839], [2.947, 7.025, 11.416], [4.088, 5.25, 9.663], [3.86, 3.095, 8.05], [1.38, 1.75, 6.622], [6.755, 5.609, 5.169], [2.867, 3.267, 12.821], [4.536, 7.751, 9.362], [10.026, 8.776, 5.176], [5.055, 3.831, 5.91], [7.526, 5.029, 12.328], [8.726, 0.873, 9.697], [8.08, 2.36, 7.617], [4.233, 6.641, 10.509], [0.339, 4.34, 10.292], [10.26, 0.161, 11.554], [10.437, 7.407, 7.375], [8.466, 1.798, 12.198], [5.292, 5.45, 5.843], [2.692, 6.386, 6.194], [2.625, 0.825, 9.326], [8.342, 5.941, 8.803], [5.45, 6.542, 11.567], [9.707, 5.298, 9.527], [0.071, 2.704, 6.535], [8.96, 0.892, 5.558], [1.754, 4.239, 9.48], [2.796, 10.124, 14.28], [0.435, 4.907, 11.803], [0.628, 9.478, 10.824], [9.948, 10.167, 6.026], [8.339, 5.241, 7.362], [8.464, 3.611, 5.344], [7.482, 1.576, 8.91], [2.985, 8.683, 13.55], [0.842, 8.44, 12.056], [4.827, 1.515, 12.474], [4.161, 2.634, 6.528], [5.199, 0.071, 7.677], [8.218, 5.172, 5.743], [0.951, 0.298, 6.024], [2.693, 2.35, 5.856], [10.4, 7.28, 5.744], [2.547, 5.174, 7.287], [3.906, 0.121, 8.655], [10.24, 8.628, 9.805], [8.208, 7.57, 8.643], [5.4, 6.366, 7.21], [3.919, 6.022, 5.16], [6.625, 0.3, 8.385], [1.715, 1.569, 8.185], [1.857, 10.064, 10.017], [4.995, 1.237, 6.551], [9.597, 8.398, 8.374], [3.162, 4.442, 8.615], [3.12, 7.67, 7.088], [1.366, 6.71, 5.342], [7.038, 6.264, 11.371], [1.199, 3.28, 15.873], [1.82, 9.726, 23.836], [1.82, 6.229, 23.84], [8.089, 2.648, 20.041], [3.946, 4.531, 19.716], [1.818, 2.726, 23.837], [8.882, 7.84, 16.393], [0.12, 6.345, 19.974], [3.956, 0.958, 19.674], [7.84, 6.117, 16.419], [5.339, 7.936, 18.193], [8.095, 6.125, 19.898], [2.462, 7.786, 18.035], [4.225, 4.479, 21.827], [5.382, 9.725, 20.148], [9.474, 4.484, 21.826], [2.97, 7.977, 23.412], [5.359, 2.701, 20.218], [2.835, 6.216, 19.966], [9.478, 7.976, 21.827], [0.16, 2.672, 20.136], [2.967, 0.977, 23.409], [6.745, 0.979, 22.023], [1.341, 6.168, 18.329], [0.384, 9.727, 22.307], [5.635, 6.228, 22.311], [6.591, 9.672, 18.433], [9.26, 8.089, 19.707], [9.471, 0.983, 21.824], [1.5, 4.479, 22.022], [9.511, 9.731, 23.775], [9.509, 2.731, 23.776], [8.877, 2.613, 16.035], [9.512, 6.228, 23.782], [7.829, 1.099, 17.991], [10.138, 8.567, 17.888], [3.922, 7.941, 19.656], [9.18, 4.392, 19.758], [6.749, 4.48, 22.021], [9.178, 0.285, 14.7], [5.399, 0.984, 18.196], [7.797, 7.901, 18.272], [4.221, 0.978, 21.826], [7.072, 6.228, 23.84], [4.262, 9.729, 23.784], [1.765, 10.199, 15.508], [9.309, 4.616, 16.401], [8.216, 0.979, 23.408], [2.905, 9.716, 19.788], [4.262, 6.226, 23.78], [8.221, 7.978, 23.411], [1.504, 7.978, 22.021], [2.967, 4.476, 23.411], [7.068, 2.73, 23.838], [6.752, 7.977, 22.022], [5.631, 2.73, 22.31], [7.07, 9.727, 23.837], [9.318, 0.964, 19.625], [0.073, 1.153, 17.936], [5.632, 9.727, 22.311], [8.069, 9.815, 19.846], [0.098, 9.779, 20.135], [0.382, 2.729, 22.308], [7.874, 4.268, 18.105], [8.219, 4.479, 23.41], [1.496, 0.978, 22.02], [1.484, 2.78, 18.475], [0.384, 6.229, 22.311], [9.768, 4.754, 14.451], [6.58, 2.695, 18.659], [4.226, 7.984, 21.829], [4.258, 2.728, 23.779], [9.54, 6.247, 12.973], [2.653, 1.186, 18.056], [6.489, 10.033, 13.244], [1.431, 4.384, 13.968], [6.648, 6.143, 18.455], [2.52, 4.531, 18.128], [7.41, 9.534, 16.419], [8.501, 9.52, 12.997], [9.123, 7.958, 14.389], [5.382, 6.192, 20.143], [10.442, 4.282, 18.172], [6.343, 1.799, 14.528], [7.724, 0.98, 15.825], [2.353, 0.691, 13.07], [1.473, 6.522, 13.655], [10.47, 6.347, 16.712], [0.322, 1.399, 15.7], [1.505, 9.765, 18.11], [2.86, 2.774, 19.983], [5.372, 4.396, 18.228], [6.734, 2.983, 12.02]]}, "structure_after_r2SCAN": {"cell_angstrom": [10.5, 10.5, 29.0], "elements": "O Si O Si O O O Si Si Si Si O O O O O O O Si O O O O O O O O Si Si O O O Si Si Si Si O O O O O Si O Si Si O O Si O O O Si Si Si O O Si O O O O O O O O O O Si Si O O Si O O O O Hf O Hf O Hf O O O O O O O Hf O O O O Hf O Hf Hf Hf Hf Hf O O O O O O O O Hf Hf O O O O O O O O Hf Hf O O Hf O Hf O O Hf O Hf O Hf O O Hf O Hf O Hf Hf O Hf O O Gd O O Gd Zr O O Gd O O O O Zr O O O Gd Gd O O Gd", "tags": "111000110111011110001100110111010010110011110001111000000001000001000001122112111111121221121221221122221211112111222112122222222112112122121122111111111111111111111", "positions_angstrom": [[8.042, 7.429, 11.685], [3.3, 1.837, 12.198], [6.719, 2.516, 9.956], [8.991, 2.382, 6.263], [5.299, 9.043, 7.162], [9.316, 6.219, 5.177], [4.431, 0.059, 14.655], [9.504, 1.557, 10.923], [4.609, 7.704, 7.745], [2.215, 7.674, 12.59], [5.598, 0.534, 13.647], [2.916, 1.703, 10.624], [9.418, 9.768, 7.524], [10.333, 2.828, 10.419], [7.124, 5.628, 9.813], [2.95, 7.036, 11.293], [4.103, 5.246, 9.636], [3.86, 3.095, 8.05], [1.38, 1.75, 6.622], [6.755, 5.609, 5.169], [3.206, 3.325, 12.715], [4.605, 7.75, 9.355], [10.026, 8.776, 5.176], [5.055, 3.831, 5.91], [7.552, 4.99, 12.315], [8.746, 0.878, 9.674], [8.08, 2.36, 7.617], [4.271, 6.629, 10.476], [0.386, 4.369, 10.246], [10.385, 0.243, 11.458], [10.437, 7.407, 7.375], [8.521, 1.815, 12.153], [5.292, 5.45, 5.843], [2.692, 6.386, 6.194], [2.621, 0.808, 9.307], [8.342, 5.941, 8.803], [5.456, 6.487, 11.564], [9.721, 5.344, 9.546], [0.071, 2.704, 6.535], [8.96, 0.892, 5.558], [1.758, 4.203, 9.41], [2.948, 10.102, 14.191], [0.666, 4.952, 11.714], [0.666, 9.495, 10.757], [9.948, 10.167, 6.026], [8.339, 5.241, 7.362], [8.464, 3.611, 5.344], [7.482, 1.574, 8.909], [3.165, 8.794, 13.262], [0.899, 8.482, 11.994], [4.873, 1.31, 12.351], [4.161, 2.634, 6.528], [5.199, 0.071, 7.677], [8.218, 5.172, 5.743], [0.951, 0.298, 6.024], [2.693, 2.35, 5.856], [10.4, 7.28, 5.744], [2.547, 5.174, 7.287], [3.906, 0.121, 8.655], [10.195, 8.644, 9.821], [8.208, 7.57, 8.643], [5.4, 6.366, 7.21], [3.919, 6.022, 5.16], [6.625, 0.3, 8.385], [1.715, 1.569, 8.185], [1.887, 9.982, 9.89], [4.995, 1.237, 6.551], [9.597, 8.398, 8.374], [3.162, 4.442, 8.615], [3.12, 7.67, 7.088], [1.366, 6.71, 5.342], [7.044, 6.207, 11.351], [1.506, 3.241, 15.78], [2.214, 9.682, 23.474], [2.215, 6.184, 23.479], [8.462, 2.597, 19.715], [4.308, 4.488, 19.368], [2.213, 2.682, 23.475], [9.25, 7.755, 16.146], [0.501, 6.304, 19.668], [4.336, 0.936, 19.305], [8.21, 6.046, 16.098], [5.728, 7.888, 17.864], [8.475, 6.072, 19.573], [2.871, 7.717, 17.703], [4.62, 4.434, 21.465], [5.78, 9.688, 19.803], [9.869, 4.44, 21.464], [3.365, 7.933, 23.05], [5.737, 2.648, 19.866], [3.204, 6.174, 19.636], [9.873, 7.932, 21.465], [0.539, 2.622, 19.783], [3.362, 0.932, 23.047], [7.14, 0.935, 21.662], [1.713, 6.143, 18.026], [0.779, 9.682, 21.945], [6.03, 6.184, 21.949], [6.987, 9.615, 18.15], [9.633, 8.025, 19.402], [9.866, 0.939, 21.462], [1.894, 4.434, 21.66], [9.906, 9.686, 23.413], [9.904, 2.686, 23.415], [9.125, 2.555, 15.784], [9.907, 6.184, 23.421], [8.21, 1.014, 17.722], [10.553, 8.384, 17.611], [4.303, 7.892, 19.312], [9.55, 4.335, 19.456], [7.144, 4.435, 21.659], [9.378, 0.259, 14.412], [5.796, 0.944, 17.834], [8.174, 7.846, 17.967], [4.616, 0.934, 21.465], [7.466, 6.184, 23.478], [4.656, 9.685, 23.423], [1.902, 10.003, 15.386], [9.648, 4.535, 16.175], [8.611, 0.934, 23.047], [3.328, 9.678, 19.441], [4.656, 6.181, 23.418], [8.616, 7.933, 23.049], [1.899, 7.933, 21.659], [3.362, 4.432, 23.049], [7.463, 2.686, 23.476], [7.146, 7.932, 21.661], [6.026, 2.685, 21.949], [7.465, 9.682, 23.475], [9.705, 0.919, 19.305], [0.421, 1.127, 17.597], [6.027, 9.683, 21.95], [8.472, 9.75, 19.526], [0.479, 9.738, 19.787], [0.777, 2.684, 21.946], [8.244, 4.221, 17.81], [8.614, 4.434, 23.048], [1.891, 0.933, 21.658], [1.855, 2.75, 18.08], [0.779, 6.185, 21.949], [10.089, 4.542, 14.213], [6.969, 2.645, 18.344], [4.621, 7.939, 21.468], [4.653, 2.683, 23.417], [9.638, 6.124, 12.85], [3.04, 1.163, 17.704], [6.589, 9.903, 13.164], [1.789, 4.485, 13.935], [7.013, 6.095, 18.141], [2.89, 4.526, 17.786], [7.786, 9.471, 16.137], [8.621, 9.43, 12.787], [9.38, 7.914, 14.156], [5.748, 6.149, 19.801], [10.81, 4.28, 17.9], [6.482, 1.741, 14.314], [7.959, 0.929, 15.584], [2.396, 0.838, 13.183], [1.654, 6.623, 13.625], [10.844, 6.241, 16.333], [0.578, 1.367, 15.336], [1.871, 9.715, 17.789], [3.243, 2.747, 19.598], [5.747, 4.339, 17.9], [6.728, 2.941, 12.059]]}, "run_times": ["melt and quench of 2 cells with the learned potential PET-MAD, 64 runs (165 atoms): 2,067 to 12,737 s each on 4 vCPUs (AMD EPYC, Intel Xeon).", "r²SCAN relaxation in VASP, 128 runs (165 atoms): 1,001 to 4,158 s each on 16 vCPUs (AMD EPYC, Intel Xeon).", "HSE06 single point in VASP, 4 runs (165 atoms): 1,374 to 1,859 s each on 16 vCPUs (AMD EPYC, Intel Xeon)."]}